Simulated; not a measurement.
{"series": "Exchange of hydroxide, oxide or water for Cl⁻, and a proton, to give M(III) with 2 × chloride, at a net charge of 0", "what_changes": "the element M", "about": "These values are gathered from the members' own records, and the series may have further members that aren't given here. A pair of members is compared in the methods that have both. The methods disagree on it if two put it in opposite orders, each by more than any stated margin, and it's otherwise too close to tell if one is within that margin. Signs are counted likewise. A percentage is null where the mean size is within the margin. Agreement between methods doesn't show that they're right.", "quantities": [{"quantity": "log₁₀ K of exchange, with 12 outer waters", "methods_and_checks": ["Single points in def2-TZVPD and SMD water, with any CCSD(T) in a local approximation (DLPNO) and near its basis limit, on B3LYP-D4's structures and vibrations of the lowest forms that a learned potential proposed, at 25 °C. Any CCSD(T) has ωB97M-V's outer waters. All methods share their arrangements, which scatter by about 6 kJ/mol a solute, so small differences between members may be chance. We found too few measured constants of this sort to check it. As a rough guide, this is the check of our binding constants. Against 553 binding constants that were measured, or follow from measured constants, ωB97M-V's values with 12 outer waters were 2.5 powers of ten off on average (50% of their mean size), with a mean error of +1.8."], "members": [{"member": "As", "note": "[AsCl(OH)₂] + Cl⁻ + H⁺ ⇌ [AsCl₂(OH)] + H₂O.", "ωB97M-V": -6.2, "PBE0-D3(BJ)": -6.3, "r²SCAN-D4": -7.1, "CCSD(T)": -3.8}, {"member": "Sb", "note": "[SbCl(OH)₂] + Cl⁻ + H⁺ ⇌ [SbCl₂(OH)(H₂O)].", "ωB97M-V": 0.8, "PBE0-D3(BJ)": 0.3, "r²SCAN-D4": -0.1, "CCSD(T)": 1.8}], "agreement": {"margin": 0.5, "all methods": {"on_each_member's_sign": {"agree": 1, "disagree": 0, "too_close_to_tell": 1}, "on_each_pair's_order": {"agree": 1, "disagree": 0}}, "PBE0-D3(BJ) against ωB97M-V": {"on_each_member's_sign": {"agree": 1, "disagree": 0, "too_close_to_tell": 1}, "on_each_pair's_order": {"agree": 1, "disagree": 0}, "mean_difference": -0.3, "mean_absolute_difference_as_percent_of_the_mean_size": 8.6, "mean_absolute_difference_in_changes_between_members_as_percent_of_their_mean_size": 5.7}, "r²SCAN-D4 against ωB97M-V": {"on_each_member's_sign": {"agree": 1, "disagree": 0, "too_close_to_tell": 1}, "on_each_pair's_order": {"agree": 1, "disagree": 0}, "mean_difference": -0.9, "mean_absolute_difference_as_percent_of_the_mean_size": 25.7, "mean_absolute_difference_in_changes_between_members_as_percent_of_their_mean_size": 0.0}, "CCSD(T) against ωB97M-V": {"on_each_member's_sign": {"agree": 2, "disagree": 0}, "on_each_pair's_order": {"agree": 1, "disagree": 0}, "mean_difference": 1.7, "mean_absolute_difference_as_percent_of_the_mean_size": 48.6, "mean_absolute_difference_in_changes_between_members_as_percent_of_their_mean_size": 20.0}}}, {"quantity": "log₁₀ K of exchange, with no outer waters", "methods_and_checks": ["Single points in def2-TZVPD and SMD water, with any CCSD(T) in a local approximation (DLPNO) and near its basis limit, on B3LYP-D4's structures and vibrations of the lowest forms that a learned potential proposed, at 25 °C. Each species' form was chosen by ωB97M-V, allowing for outer waters, and so needn't be its lowest without them, or in another method. We found too few measured constants of this sort to check it. As a rough guide, this is the check of our binding constants. Against 553 binding constants that were measured, or follow from measured constants, ωB97M-V's values with no outer waters were 9.3 powers of ten off on average (185% of their mean size), with a mean error of +9.3."], "members": [{"member": "As", "note": "[AsCl(OH)₂] + Cl⁻ + H⁺ ⇌ [AsCl₂(OH)] + H₂O.", "ωB97M-V": 0.9, "PBE0-D3(BJ)": 4.8, "r²SCAN-D4": 3.7, "LC-ωPBE-D3(BJ)": 3.5, "CCSD(T)": 5.0}, {"member": "Sb", "note": "[SbCl(OH)₂] + Cl⁻ + H⁺ ⇌ [SbCl₂(OH)(H₂O)].", "ωB97M-V": 4.8, "PBE0-D3(BJ)": 8.7, "r²SCAN-D4": 7.8, "LC-ωPBE-D3(BJ)": 7.2, "CCSD(T)": 7.4}], "agreement": {"margin": 0.5, "all methods": {"on_each_member's_sign": {"agree": 2, "disagree": 0}, "on_each_pair's_order": {"agree": 1, "disagree": 0}}, "PBE0-D3(BJ) against ωB97M-V": {"on_each_member's_sign": {"agree": 2, "disagree": 0}, "on_each_pair's_order": {"agree": 1, "disagree": 0}, "mean_difference": 3.9, "mean_absolute_difference_as_percent_of_the_mean_size": 136.8, "mean_absolute_difference_in_changes_between_members_as_percent_of_their_mean_size": 0.0}, "r²SCAN-D4 against ωB97M-V": {"on_each_member's_sign": {"agree": 2, "disagree": 0}, "on_each_pair's_order": {"agree": 1, "disagree": 0}, "mean_difference": 2.9, "mean_absolute_difference_as_percent_of_the_mean_size": 101.8, "mean_absolute_difference_in_changes_between_members_as_percent_of_their_mean_size": 5.1}, "LC-ωPBE-D3(BJ) against ωB97M-V": {"on_each_member's_sign": {"agree": 2, "disagree": 0}, "on_each_pair's_order": {"agree": 1, "disagree": 0}, "mean_difference": 2.5, "mean_absolute_difference_as_percent_of_the_mean_size": 87.7, "mean_absolute_difference_in_changes_between_members_as_percent_of_their_mean_size": 5.1}, "CCSD(T) against ωB97M-V": {"on_each_member's_sign": {"agree": 2, "disagree": 0}, "on_each_pair's_order": {"agree": 1, "disagree": 0}, "mean_difference": 3.35, "mean_absolute_difference_as_percent_of_the_mean_size": 117.5, "mean_absolute_difference_in_changes_between_members_as_percent_of_their_mean_size": 38.5}}}, {"quantity": "the product's shortest bond from the centre to that ligand, in Å", "methods_and_checks": ["B3LYP-D4 in C-PCM water, with no outer waters. Each species' form was chosen by ωB97M-V, allowing for outer waters, and so needn't be its lowest without them, or in another method."], "members": [{"member": "As", "note": "In [AsCl₂(OH)].", "B3LYP-D4": 2.237}, {"member": "Sb", "note": "In [SbCl₂(OH)(H₂O)].", "B3LYP-D4": 2.451}]}]}